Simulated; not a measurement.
{"formula": "NbAuZnAl", "space_group": "Pmmm", "property": "relaxed structure and formation energy", "method": {"name": "r²SCAN", "program": "our DFT code", "known_error": "On alloys and other crystals with few anions or none in our tests, it missed measured formation enthalpies by 0.05 eV per atom and volumes by 1.5% on average. Its competing phases and elements may have used any of our builds. Put on one zero, their energies agreed within 0.13 meV per atom in nine of ten, but about one magnetic run in fifty ended in another state."}, "notes": ["A learned potential took the relaxation's first steps, and DFT finished it. No distortion of lower symmetry was looked for, except any that an order of spins or orbitals brings, so the crystal may be unstable against one.", "The values with spin–orbit coupling rest on a further run, with no atom moved. All the others leave it out. In our tests on six compounds, our DFT code and VASP differed by 0.01 eV per atom on average in the coupling's effect on the formation energy.", "The hull is built from a list of measured and predicted phases of these elements, in the same method. Most of those were relaxed by a learned potential and then loosely by DFT, which in a few left the potential's cell as it was.", "In our tests the cohesive energies of 22 transition metals missed by 0.4 eV per atom on average, and a compound carries its elements' errors in proportion.", "The states at the Fermi level are averaged over about 0.1 eV.", "The formation energy is relative to bcc Nb, fcc Au, hcp Zn and fcc Al.", "Our list of phases has no other structure of this formula, so none was compared."], "structure": {"cell": {"a": 3.795, "b": 4.071, "c": 4.132}, "sites": [["Nb", "1a", 0, 0, 0], ["Au", "1g", 0, 0.5, 0.5], ["Zn", "1d", 0.5, 0, 0.5], ["Al", "1f", 0.5, 0.5, 0]], "relaxed_in": "r²SCAN", "before_relaxation": {"source": "a calculated one from the Alexandria database", "space_group": "Pmmm", "cell": {"a": 3.798, "b": 4.109, "c": 4.197}, "sites": [["Nb", "1a", 0, 0, 0], ["Au", "1g", 0, 0.5, 0.5], ["Zn", "1d", 0.5, 0, 0.5], ["Al", "1f", 0.5, 0.5, 0]]}}, "values": {"formation_energy_eV_per_atom": -0.317, "energy_above_hull_meV_per_atom": 58, "cohesive_energy_eV_per_atom": 4.05, "band_gap_eV": 0.0, "states_at_fermi_level_per_eV_per_atom": 0.47, "unenhanced_sommerfeld_coefficient_mJ_per_K2_per_mol_of_atoms": 1.11, "density_g_per_cm3": 9.94, "volume_Å3_per_atom": 15.96, "magnetic_order": "none", "formation_energy_with_spin_orbit_eV_per_atom": -0.335, "band_gap_with_spin_orbit_eV": 0.0, "states_at_fermi_level_with_spin_orbit_per_eV_per_atom": 0.47, "dimensions_of_bonding": 3, "is_polar": false, "nearest_neighbours_Å": {"Au–Zn": 2.78, "Nb–Al": 2.78}, "neighbours": {"Nb": "4 Al at 2.78 Å, 4 Zn at 2.81 Å and 4 Au at 2.90 Å [cuboctahedron]", "Au": "4 Zn at 2.78 Å, 4 Al at 2.81 Å and 4 Nb at 2.90 Å [cuboctahedron]", "Zn": "4 Au at 2.78 Å, 4 Nb at 2.81 Å and 4 Al at 2.90 Å [cuboctahedron]", "Al": "4 Nb at 2.78 Å, 4 Au at 2.81 Å and 4 Zn at 2.90 Å [cuboctahedron]"}, "shortest_distances_of_other_pairs_Å": {"Nb–Nb": 3.8, "Au–Au": 3.8, "Zn–Zn": 3.8, "Al–Al": 3.8}, "lowest_mixture_of_other_formulas": [{"formula": "Nb2AuAl3", "space_group": "P6_3/mmc", "share_of_atoms": 0.5, "formation_energy_eV_per_atom": -0.522, "structure_is_from": "OQMD"}, {"formula": "AuZn", "space_group": "P2_13", "share_of_atoms": 0.292, "formation_energy_eV_per_atom": -0.232, "structure_is_by_analogy": true}, {"formula": "NbZn2", "space_group": "P6_3/mmc", "share_of_atoms": 0.156, "formation_energy_eV_per_atom": -0.232, "structure_is_from": "the Materials Project"}, {"formula": "Nb3Au2", "space_group": "I4/mmm", "share_of_atoms": 0.052, "formation_energy_eV_per_atom": -0.193, "structure_is_from": "the Materials Project"}], "energy_above_that_mixture_meV_per_atom": 58}, "notes_on_the_results": {"notes": ["The AuZn in the mixture lies 10 meV per atom below a measured form, which is in space group Pm-3m (COD 1510322).", "No lower state came from starting with parallel or opposed spins."]}, "run_times": {"relaxation_and_ground_state": ["The learned potential PET-MAD, first guess at the structure, which DFT may not use (4 atoms): 13 s on 4 vCPUs (AMD EPYC).", "Our DFT code, r²SCAN single point, 12 runs: from 6 s (4 atoms, 128 k-points, spin-polarised) to 15 s (8 atoms, 280 k-points, spin-polarised, light settings) on 4 vCPUs (AMD EPYC), summing to 1.9 min.", "Our DFT code, r²SCAN relaxation (4 atoms, 588 k-points, 5 steps): 11 s on 4 vCPUs (AMD EPYC).", "Our DFT code, r²SCAN relaxation (4 atoms, 3,072 k-points, 5 steps): 14 s on 16 vCPUs (AMD EPYC).", "Our DFT code, r²SCAN single point with band energies (4 atoms, 686 k-points, bands at 530 k-points): 12 s on 4 vCPUs (AMD EPYC).", "Our DFT code, r²SCAN single point with density of states (4 atoms, 2,304 k-points): 20 s on 4 vCPUs (AMD EPYC).", "Our DFT code, r²SCAN+SOC single point with density of states (4 atoms, 2,304 k-points): 17 s on 16 vCPUs (AMD EPYC).", "Together these used 20 vCPU-minutes."]}}